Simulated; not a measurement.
{"material": "amorphous In₇₈Al₁₃Si₉ oxide", "nominal_atomic_percent": {"Al": 5.11, "In": 30.65, "O": 60.71, "Si": 3.54}, "how_its_cells_were_made": "The learned potential PET-MAD-S 1.6 cooled 6 melts of about 100 atoms (starting temperature 3100 to 3500 K) at 69 to 77 K/ps, with its pressure corrected to DFT's, to 45% of their starting temperature, and then to 300 K in a few ps. VASP, in r²SCAN+rVV10 without spin, then relaxed each glass's atoms and volume at 0 K. Springs kept the hot anions from pairing. So fast a quench leaves more disorder than a real glass has, and the composition may really crystallise or unmix.", "cell": "Number 5 of 6. One cell's values scatter about the glass's.", "atoms_in_the_cell": {"Al": 5, "In": 31, "O": 62, "Si": 4}, "structure": {"method": "A learned potential's quench, last relaxed in r²SCAN+rVV10 by our DFT code.", "cubic_cell_side_angstrom": 11.005, "positions_angstrom": {"Al": [[7.55, 1.34, 1.37], [4.73, 6.88, 6.69], [10.03, 3.37, 0.97], [2.1, 5.23, 1.39], [1.2, 9.42, 7.75]], "In": [[8.52, 2.64, 3.98], [6.84, 4.59, 0.36], [9.59, 7.29, 7.53], [1.65, 9.84, 10.99], [10.05, 10.66, 5.61], [4.53, 7.2, 0.64], [8.29, 9.71, 10.44], [10.56, 0.94, 9.31], [5.48, 1.53, 5.8], [1.28, 7.61, 2.71], [10.66, 0.17, 1.96], [5.09, 10.43, 0.27], [4.84, 5.74, 3.5], [10.25, 5.4, 3.89], [1.53, 6.2, 6.41], [1.34, 3.18, 3.31], [4.96, 2.6, 2.65], [5.66, 2.22, 9.57], [7.25, 4.86, 6.04], [9.61, 6.74, 0.11], [0.29, 4.08, 9.38], [2.44, 2.25, 0.48], [8.71, 8.6, 3.1], [3.89, 4.79, 9.08], [10.89, 2.99, 6.39], [7.08, 9.48, 6.02], [1.52, 6.82, 9.8], [4.72, 9.72, 8.15], [6.69, 7.16, 8.97], [3.03, 10.98, 3.05], [2.76, 1.35, 8.37]], "O": [[0.03, 10.7, 7.47], [10.29, 3.53, 2.81], [9.75, 10.33, 3.57], [10.52, 6.04, 9.32], [7.94, 6.01, 7.57], [3.44, 2.87, 9.71], [10.29, 7.36, 3.38], [10.39, 10.48, 10.98], [6.95, 1.74, 2.96], [1.85, 5.26, 8.41], [8.14, 0.33, 6.27], [3.31, 8.04, 6.67], [1.62, 0.78, 10.2], [3.92, 2.67, 6.84], [1.84, 3.31, 5.33], [5.9, 4.25, 9.45], [8.38, 4.77, 4.31], [2.35, 10.01, 4.81], [8.75, 8.33, 1.07], [5.34, 10.59, 6.34], [3.58, 8.91, 10.86], [5.73, 4.46, 2.12], [4.56, 0.46, 9.42], [9.01, 8.7, 5.94], [4.21, 1.31, 4.11], [6.36, 6.56, 10.92], [1.47, 9.65, 2.05], [4.68, 6.53, 8.42], [0.88, 3.99, 0.51], [3.07, 5.74, 10.83], [8.54, 0.32, 8.95], [6.9, 9.25, 3.91], [2.71, 10.35, 7.8], [10.78, 5.11, 6.01], [5.72, 6.13, 5.4], [1.39, 1.33, 2.32], [4.47, 8.37, 4.47], [6.72, 2.45, 0.32], [0.92, 2.43, 8.12], [8.7, 7.98, 9.34], [6.96, 2.92, 5.46], [1.19, 5.31, 3.03], [5.83, 7.38, 2.47], [3.25, 6.54, 2.22], [9.22, 2.43, 7.56], [0.75, 6.82, 0.78], [7.12, 10.76, 0.82], [2.01, 7.4, 4.65], [6.14, 9.21, 9.73], [9.26, 1.72, 1.51], [8.93, 4.82, 0.73], [4.27, 3.9, 4.4], [0.53, 7.91, 7.03], [6.58, 1.71, 7.81], [4.04, 1.07, 1.27], [10.28, 1.73, 4.88], [5.98, 8.17, 7.17], [3.41, 5.28, 6.34], [4.7, 9.76, 2.32], [2.98, 3.66, 1.95], [10.05, 2.72, 10.28], [1.09, 8.75, 9.38]], "Si": [[3.0, 8.6, 5.16], [8.12, 1.25, 7.65], [3.38, 3.76, 5.73], [5.49, 8.74, 3.26]]}}, "density": {"method": "The volume that VASP's r²SCAN+rVV10 gave after the learned potential's quench.", "known_error": "It was 4% from the measured density (root mean square) in 45 oxide glasses and dense films.", "g_per_cm3": 5.98}, "thermal_conductivity": {"method": "Calculated by the harmonic theory of Allen and Feldman, in r²SCAN+rVV10 without spin, by our plane-wave PAW DFT code. That relaxed the cell's atoms again at its volume, to 0.003 eV/Å, and found its force constants by perturbation theory, at 500 eV and Γ. They were interpolated to 4×4×4 wavevectors, with the long-ranged forces of the Born charges. A mode's diffusivity sums its couplings to the others by the heat flux, and we gave that sum's delta function a Gaussian's standard deviation of 1.1 meV, which is four spacings of the lower half of the modes. The modes have Bose–Einstein statistics, and the structure is frozen at every temperature. Anharmonicity, the long free paths of sound waves, any electrons' heat and a film's interfaces are left out.", "known_error": "It usually reads low, and it failed its check on films. For about 55 bulk oxide glasses at room temperature, it gave a median 0.8 of the measured value, and 0.65 to 1.1 for eight in ten. About a quarter of those were measured as diffusivities, which we multiplied by our own heat capacities. For 19 oxide and nitride films the median was 0.8 too, but that range was 0.5 to 1.6, and it predicted the changes between one laboratory's films no better than assuming none. In–Zn and In–Ga–Zn oxides read 0.45 to 0.75, and no oxide of Hf or Zr could be checked. Other temperatures are nearly unchecked, and the cold values can be much lower still, as Si₃N₄'s was at 100 K.", "at_300_k_w_per_m_k": 0.71, "along_x_y_and_z_at_300_k_w_per_m_k": [0.703, 0.747, 0.68], "by_temperature_w_per_m_k": {"100 K": 0.4, "150 K": 0.523, "200 K": 0.609, "250 K": 0.669, "300 K": 0.71, "400 K": 0.76, "500 K": 0.788, "600 K": 0.804}}, "dielectric_response": {"method": "Perturbation theory in r²SCAN+rVV10 by our DFT code, on a shifted 2×2×2 mesh, with the ions' part from the harmonic modes at Γ. One soft mode can dominate that part in a cell.", "known_error": "These weren't themselves checked against measurements. In 356 oxide cells both constants were a median 2% above those of a method in VASP, whose static constant erred by about 25% against measured oxides. That one was 1.6 to 1.8 times too high for five of nine films with much La or Zr, and only 0.4 to 0.6 of the four highest measured constants, those of Nb₂O₅, SrTa₂O₆, LaLuO₃ and a bismuth borate.", "electronic_dielectric_constant": 3.98, "static_dielectric_constant": 12.9, "mean_born_charges_e": {"Al": 2.87, "In": 3.21, "O": -2.04, "Si": 3.26}}, "run_times": ["r²SCAN+rVV10 relaxation, perturbation theory with a field and Allen–Feldman sums in our DFT code (102 atoms): 566 s on 16 vCPUs (AMD EPYC)."]}